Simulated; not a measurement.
{"formula": "Mg3Zn2Ga9", "space_group": "Immm", "property": "electric field gradients and quadrupole couplings", "method": {"name": "r²SCAN", "program": "dft", "known_error": "In our tests on 74 crystals, 83 quadrupole couplings of various elements lay typically 10% from the measured ones, and within 25% four times in five, though small ones can be far off."}, "notes": ["The gradients are for atoms at rest. Vzz is the tensor's principal value of largest size. A coupling is the size of eQVzz/h, for the isotope's tabulated quadrupole moment Q (Stone, IAEA, INDC(NDS)-0833, 2021). A site's number counts its element's sites in the structure's order."], "caution": "Some of these results are doubtful; see the notes after them.", "values": {"sites": {"Mg1": {"Vzz_1e21_V_per_m2": 0.98, "asymmetry": 0.08, "isotope": "25Mg", "quadrupole_coupling_size_MHz": 4.74, "highest_NQR_line_MHz": 1.42}, "Mg2": {"Vzz_1e21_V_per_m2": 0.28, "asymmetry": 0.45, "isotope": "25Mg", "quadrupole_coupling_size_MHz": 1.33, "highest_NQR_line_MHz": 0.386}, "Zn": {"Vzz_1e21_V_per_m2": 1.21, "asymmetry": 0.84, "isotope": "67Zn", "quadrupole_coupling_size_MHz": 3.58, "highest_NQR_line_MHz": 0.971}, "Ga1": {"Vzz_1e21_V_per_m2": -1.39, "asymmetry": 0.72, "Vzz_axis": "along c", "isotope": "69Ga", "quadrupole_coupling_size_MHz": 5.76, "highest_NQR_line_MHz": 3.12}, "Ga2": {"Vzz_1e21_V_per_m2": 3.45, "asymmetry": 0.28, "Vzz_axis": "at 56° to its shortest bond (to Ga)", "isotope": "69Ga", "quadrupole_coupling_size_MHz": 14.2, "highest_NQR_line_MHz": 7.22}, "Ga3": {"Vzz_1e21_V_per_m2": -0.84, "asymmetry": 0.34, "Vzz_axis": "at 22° to its shortest bond (to Ga)", "isotope": "69Ga", "quadrupole_coupling_size_MHz": 3.46, "highest_NQR_line_MHz": 1.76}}}, "structure": {"cell": {"a": 4.07, "b": 10.196, "c": 11.987}, "sites": [["Mg", "2a", 0, 0, 0], ["Mg", "4i", 0, 0, 0.3049], ["Zn", "4h", 0, 0.1871, 0.5], ["Ga", "2d", 0.5, 0, 0.5], ["Ga", "8l", 0, 0.2889, 0.1454], ["Ga", "8l", 0, 0.3762, 0.3496]], "relaxed_in": "r²SCAN", "starting_structure": "a calculated one from the Alexandria database"}, "ground_state": {"method": "r²SCAN", "program": "dft", "energy_above_hull_meV_per_atom": 64, "magnetic_order": "none"}, "notes_on_the_results": {"notes": ["At Ga1, a coarser mesh of k-points changes the gradient by 10%.", "At Ga3, a coarser mesh of k-points changes the gradient by 6%.", "By Löwdin's projections, Ga1's p orbital along the axis of Vzz holds 0.86 electrons, and the two across it 0.92 each on average; Ga2's p orbital along the axis of Vzz holds 0.71 electrons, and the two across it 0.84 each on average; Ga3's p orbital along the axis of Vzz holds 0.81 electrons, and the two across it 0.89 each on average. These counts move charge from anions to cations, so they compare only between sites with like neighbours, and to about 0.03 electron. In our tests an imbalance of under 0.2 electron followed the gradient poorly.", "At Mg1, Mg2 and Zn, a coarser mesh of k-points may change the gradient by up to a quarter, or by 0.04 × 10²¹ V/m² where it is small.", "Where the asymmetry is near 1, Vzz's sign and axis say little."]}, "run_times": {"this_property": ["r²SCAN single point with electric field gradients, 2 runs (14 atoms): 14 s (375 k-points) and 24 s (768 k-points) on 16 vCPUs (AMD EPYC).", "r²SCAN single point (14 atoms, 375 k-points): 20 s on 16 vCPUs (AMD EPYC).", "Together these used 15 vCPU-minutes."]}}